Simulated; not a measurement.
{"formula": "CsAgNpS3", "space_group": "Cmcm", "property": "refractive index and optical absorption", "method": {"name": "r²SCAN+rVV10 by independent particles, moved to HSE06's gap, without excitons, local fields, phonons or spin–orbit coupling", "program": "dft", "known_error": "We have no test on magnets, and in our tests on 54 other crystals with direct gaps over 1.2 eV, it missed the refractive index measured below the gap by 3% on average."}, "notes": ["Spin–orbit coupling, which is left out, splits a partly filled f shell, and may change the gap and this spectrum markedly.", "The onsets share the error of HSE06's gap. We have no test on such magnets, and in our tests on four magnetic dioxides of actinides HSE06 missed the measured gap by 0.3 eV on average.", "Coordinates of k are in the reciprocal axes of the conventional cell.", "The remaining notes are on the crystal's structure and ground state.", "A partly filled 5f shell has several states in r²SCAN, and a calculation can end in one that is up to 0.1 eV per atom above the lowest, with another gap and another ranking of the magnetic orders.", "The ground state's moments on neptunium are the spins alone, without the orbital moments that spin–orbit coupling brings. The real moments on neptunium, and their order, may be quite different, or they may vanish.", "r²SCAN puts the filled 5f levels of neptunium too high and the empty ones too low, so the real gap may be much wider than r²SCAN's.", "r²SCAN+rVV10 can choose the wrong magnetic order, or give one to a crystal that really has none."], "caution": "The crystal's structure or ground state is in some doubt; see the notes after the results.", "structure": {"cell": {"a": 4.102, "b": 15.105, "c": 10.474}, "sites": [["Cs", "4c", 0, 0.2589, 0.25], ["Ag", "4c", 0, 0.5447, 0.25], ["Np", "4a", 0, 0, 0], ["S", "4c", 0, 0.9456, 0.25], ["S", "8f", 0, 0.383, 0.5382]], "relaxed_in": "r²SCAN+rVV10", "starting_structure": "a measured one from the Crystallography Open Database"}, "values": {"refractive_index_at_long_wavelengths": 2.39, "electronic_permittivity": 5.69, "refractive_index_at_589_nm": 2.79, "refractive_index_at_589_nm_by_polarisation": {"along a": 3.02, "along b": 2.31, "along c": 2.98}, "birefringence_at_long_wavelengths": 0.307, "birefringence_at_589_nm": 0.703, "abbe_number": null, "onset_of_direct_absorption_at_1_per_μm_eV": 2.08, "onset_above_band_gap_eV": 0.06, "onset_of_direct_absorption_at_10_per_μm_eV": 2.41, "direct_absorption_at_589_nm_per_μm": 1.8, "efficiency_of_an_ideal_solar_cell_0.5_μm_thick_by_direct_absorption_percent": 20.4}, "ground_state": {"method": "r²SCAN+rVV10", "program": "dft", "energy_above_hull_meV_per_atom": 0, "magnetic_order": "ferromagnetic", "kind_of_order_is_decided_in_this_method": false}, "notes_on_the_results": {"notes": ["Every transition is moved up by 1.11 eV, which makes the least direct gap 2.04 eV, as in HSE06. That is also its band gap, to within 0.02 eV.", "The transition across r²SCAN+rVV10's least direct gap, at the zone-boundary point k = (0.5, 0.5, 0), is forbidden or nearly so: its Kane energy 2|p|²/m is under 0.01 eV. The first transition at that point whose mean Kane energy is 1 eV or more lies 1.98 eV higher.", "Some polarisation reaches 1 per μm at 2.06 eV, and at 2.37 eV all of them do, a spread of 0.31 eV. By axis, it is first reached at 2.06 eV along a, 2.37 eV along b and 2.11 eV along c.", "Up to 9 eV, the mean ε₂, smoothed, has peaks of 2.6 at 2.5 eV, 4.8 at 4.9 eV and 5.6 at 6.1 eV.", "Light of 589 nm lies above the direct gap, so the index there is the real part of a complex one, which we haven't tested and which can change fast with the wavelength. The mean index doesn't rise from 656 nm to 486, where it is 2.60 and 2.58, so it has no Abbe number.", "Sunlight (AM1.5G) offers 14.2 mA/cm² above the band gap of 2.02 eV, of which a film 500 nm thick on a mirror, with no reflection at its front, absorbs 12.9. With only the radiative loss of a perfect absorber with that gap, a film's efficiency would be 20.4%. That is as uncertain as the absorption near the edge.", "The shift exceeds the gap that it corrects, so the strength of the absorption near the edge is uncertain. Where that absorption is strong, the index is uncertain too, even at long wavelengths. In a magnet one shift for all transitions is crude, and those within an ion's own shell, which colour many such crystals, are missing. With Np, spin–orbit coupling could lower the edge by anything from almost nothing to about 1.2 eV, depending on which states form it. If p, d or f levels of Np form a band edge, spin–orbit coupling mixes them, which can brighten a weak or forbidden transition, though not one that parity forbids, and can shrink the spread between polarisations. r²SCAN+rVV10 misplaces the f levels of Np, so the transitions from or to them are unreliable.", "The remaining notes are on the crystal's structure and ground state.", "The magnetic order is undecided, since the lowest states are too close to rank with confidence."]}, "run_times": {"this_property": ["HSE06 single point with band energies, 2 runs (12 atoms, 24 k-points, bands at 6 k-points, spin-polarised): 5.8 to 6.2 min each on 16 vCPUs (AMD EPYC).", "PBEsol+U single point, 2 runs (12 atoms, 10 k-points, spin-polarised): 13 to 34 s each on 4 vCPUs (AMD EPYC).", "PBEsol+U search for the lowest filling of the orbitals (12 atoms, 10 k-points, spin-polarised, light settings): 3.5 min on 4 vCPUs (AMD EPYC).", "r²SCAN+rVV10 single point with independent-particle optics, 2 runs (12 atoms, 120 k-points, spin-polarised): 3.4 min (1 k-point for the optics, 43 empty bands) and 9.8 min (83 empty bands) on 16 vCPUs (AMD EPYC).", "Together these used 7.0 vCPU-hours."]}}